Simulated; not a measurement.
{"formula": "AgAsO4", "space_group": "C2/c", "property": "band gap under pressure", "method": {"name": "r²SCAN, from cells of slightly less and more volume with the shape and atoms relaxed, at 0 K", "program": "dft", "known_error": "In our tests of r²SCAN on nine mostly stiff crystals without moments, the gap's dE/d ln V was on average 1.0 eV from the measured one and its dE/dP 7 meV per GPa, though a soft crystal's error per GPa can be many times that."}, "notes": ["The remaining notes are on the crystal's structure and ground state.", "In our tests on oxides and fluorides of Cu or Ag that is beyond divalent, the gap in r²SCAN was typically 45 to 65% narrower than HSE06's, which may itself be too wide."], "structure": {"cell": {"a": 8.076, "b": 5.848, "c": 7.663, "beta": 96.52}, "sites": [["Ag", "4c", 0.25, 0.25, 0], ["As", "4e", 0, 0.0721, 0.25], ["O", "8f", 0.0197, 0.2355, 0.0696], ["O", "8f", 0.1817, 0.0764, 0.7803]], "relaxed_in": "r²SCAN", "starting_structure": "a guess, made by putting other elements into another crystal's structure, and relaxing or resizing it with learned potentials"}, "values": {"gap_slope_with_pressure_meV_per_GPa": 44.3, "gap_slope_with_log_volume_eV": -1.07, "least_direct_gap_slope_with_log_volume_eV": -1.22, "hydrostatic_bulk_modulus_GPa": 24.2}, "ground_state": {"method": "r²SCAN", "program": "dft", "energy_above_hull_meV_per_atom": 75, "band_gap_eV": 1.54, "magnetic_order": "none"}, "notes_on_the_results": {"notes": ["With 2% less and more volume (steps of 0.02 in ln V), and the shape and atoms relaxed, the pressure changes by +0.51 and −0.46 GPa, which is a bulk modulus of 24.2 GPa. Each 1% of volume changes a by 0.03%, b by 0.94% and c by 0.05%, and the angles too.", "The r²SCAN gap changes by +21 meV when squeezed and by −22 meV when stretched, so dE/d ln V is −1.07 eV and dE/dP is 44.3 meV per GPa.", "The least direct gap changes by +24 meV when squeezed and by −24 meV when stretched, so its dE/d ln V is −1.22 eV and its dE/dP is 50.2 meV per GPa."]}, "run_times": {"this_property": ["r²SCAN relaxation in a fixed cell, 9 runs (12 atoms, 240 k-points): from 15 s (2 steps) to 26 s (4 steps) on 16 vCPUs (Intel Xeon), summing to 3.1 min.", "r²SCAN single point with band energies, 3 runs (12 atoms): from 19 s to 20 s (both of those: 48 k-points, bands at 56 k-points) on 4 vCPUs (Intel Xeon), summing to 59 s.", "Together these used 54 vCPU-minutes."]}}